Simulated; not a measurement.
{"formula": "NaRhUSe3", "space_group": "Cmcm", "property": "electric field gradients and quadrupole couplings", "method": {"name": "r²SCAN", "program": "dft", "known_error": "In our tests on 74 crystals, none a known magnet or with a U, 83 quadrupole couplings lay typically 10% from the measured ones, but small ones can be far off, and in four salts with nearly degenerate d orbitals Fe's Mössbauer splittings were mostly 1.6 to 3 times too large."}, "notes": ["The gradients are for atoms at rest. Vzz is the tensor's principal value of largest size. A coupling is the size of eQVzz/h, for the isotope's tabulated quadrupole moment Q (Stone, IAEA, INDC(NDS)-0833, 2021). A site's number counts its element's sites in the structure's order.", "Spin–orbit coupling is left out, which can move the gradients at and beside U. In our tests it moved some heavy elements' by next to nothing, and Bi's in Bi₂Se₃ by over half.", "The gradients are those of the magnetic state, whose order, uneven filling of the orbitals or slight distortion can give a site a gradient or an asymmetry that the structure's symmetry forbids. Where it makes a site's atoms differ, the largest is given. An NQR line leaves out the hyperfine field of that order, which would split it.", "The remaining notes are on the crystal's structure and ground state.", "A partly filled 5f shell has several states in r²SCAN, and a calculation can end in one that is up to 0.1 eV per atom above the lowest, with another gap and another ranking of the magnetic orders.", "The ground state's moments on uranium are the spins alone, without the orbital moments that spin–orbit coupling brings. The real moments on uranium, and their order, may be quite different, or they may vanish.", "r²SCAN puts the filled 5f levels of uranium too high and the empty ones too low, which can close a gap.", "r²SCAN can give a metal moments that are too large, or that the real one lacks, and can choose the wrong order."], "caution": "Some of these results are doubtful; see the notes after them.", "values": {"sites": {"Na": {"Vzz_1e21_V_per_m2": 0.16, "asymmetry": 0.88, "Vzz_axis": "along b", "isotope": "23Na", "quadrupole_coupling_size_MHz": 0.411, "highest_NQR_line_MHz": 0.23}, "Rh": {"Vzz_1e21_V_per_m2": -10.5, "asymmetry": 0.59}, "U": {"Vzz_1e21_V_per_m2": null}, "Se1": {"Vzz_1e21_V_per_m2": 18.7, "asymmetry": 0.65}, "Se2": {"Vzz_1e21_V_per_m2": 13.5, "asymmetry": 0.23}}}, "structure": {"cell": {"a": 3.788, "b": 14.384, "c": 10.378}, "sites": [["Na", "4c", 0, 0.2372, 0.25], ["Rh", "4c", 0, 0.5223, 0.25], ["U", "4a", 0, 0, 0], ["Se", "4c", 0, 0.914, 0.25], ["Se", "8f", 0, 0.3616, 0.5675]], "relaxed_in": "r²SCAN", "starting_structure": "a calculated one from the Alexandria database"}, "ground_state": {"method": "r²SCAN", "program": "dft", "energy_above_hull_meV_per_atom": 108, "magnetic_order": "antiferromagnetic", "kind_of_order_is_decided_in_this_method": false}, "notes_on_the_results": {"notes": ["In 10²¹ V/m², Vzz comes out as +13.5 (asymmetry 0.79) at U. That isn't given as a value, since the f shell may be partly filled, and this calculation can't be relied on for which of its orbitals are filled.", "At Rh, Se1 and Se2, a coarser mesh of k-points may change the gradient by up to a quarter, or by 0.04 × 10²¹ V/m² where it is small.", "Where the asymmetry is near 1, Vzz's sign and axis say little.", "The remaining notes are on the crystal's structure and ground state.", "The magnetic order is undecided, since the lowest states are too close to rank with confidence."]}, "run_times": {"this_property": ["r²SCAN single point with electric field gradients, 2 runs (24 atoms, spin-polarised): 3.9 min (168 k-points) and 6.7 min (360 k-points) on 16 vCPUs (Intel Xeon)."]}}